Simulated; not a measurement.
{"material": "Fd-3m ZnGa₂O₄(100) on I4₁/amd Mo₂N(001)", "what": "A dielectric film's permittivity, and the inverse capacitance of its ideal interface, calculated in r²SCAN+rVV10", "check_against_measurements": "The interface capacitance from this method failed its check against measurements, so it is only an ideal, abrupt interface's and shouldn't be taken for a real device's. On six measured capacitors it did worse than guessing, being about 60 m²/F too low for two of amorphous Al₂O₃, for which sapphire stood in, and from 7 too low to 9 too high for the others. The permittivities were far better than guessing, but also missed the bars that were set beforehand: the static one through a few crystals with soft modes, and the electronic one narrowly.", "cell": {"method": "Both lattices are from r²SCAN+rVV10 in VASP, and the electrode is strained to fit the film. This is the pair's smallest fit, whose faces needn't be those that would grow. The learned potential PET-MAD, with D3's dispersion, relaxed 30 placings and chose the endings and how the two lie. r²SCAN+rVV10 in our DFT code then relaxed the stack to 0.01 eV/Å, within any symmetry that it nearly had, and with the electrode's last 3 Å held where that potential left it. The DFT runs have no spin. It wasn't searched for unstable modes, and nothing tests whether the two would react.", "film": {"bulk_lattice_lengths_A": [8.322, 8.322, 8.322], "atoms": 77, "thickness_between_outer_atoms_A": 23.1, "plane_at_the_interface_before_relaxing": "2 O and 1 Ga"}, "electrode": {"bulk_lattice_lengths_A": [4.255, 4.255, 7.913], "atoms": 36, "thickness_between_outer_atoms_A": 10.6, "plane_at_the_interface_before_relaxing": "4 Mo and 2 N", "strain_in_the_plane": "−2.2% and −2.2%"}, "shortest_distance_across": "1.92 Å, from the electrode's Mo to the film's O"}, "definitions": "The permittivity is along the film's normal. For a film of thickness t, 1/C per area is t/(ε ε₀) plus this one interface's inverse capacitance, and a capacitor's other interface adds its own. t counts from where the film would begin if all its atoms had the density of its middle, and each Å by which that plane is moved into the film adds 11.29/ε m²/F. A negative value only means that the film acts thinner than t. The added oxide thickness is the same quantity in Å of SiO₂. The electrode's imperfect screening is included. A small part of that, the Fermi level's rise within its bands, was worked out from its levels outside the program. Here t counts from 1.76 Å above the electrode's highest atom. Our DFT code's own output counts t from the input's dielectric_boundary, midway between the two sides, and lacks that small part, so it prints another value.", "with_relaxed_ions": {"method": "r²SCAN+rVV10, on 5×5 k-points with 0.15 eV of Gaussian smearing. A charged sheet over the film draws in 3×10¹² holes per cm², and the values come from a straight line through the potential's change in the film. The ions relax in its field, at 0 K, with the film free along its normal and in shear but clamped in its plane. Constant forces cancel those that the first relaxation left. Electrons were tried first, with frozen ions, and gave no value.", "program": "Our DFT code (PAW, 500 eV)", "known_error": "The permittivity was a median of 4% from measurements at room temperature, on 39 crystals, but four of the five measured above 30 came out 18 to 110% too high. The inverse capacitance failed its check, and in trials on about 40 stacks a thicker film, a tighter relaxation or an electrode's finer k-mesh moved it by up to 0.8 m²/F, but for one that then fell into another structure.", "warnings": ["Some of these results are doubtful; see the notes after them."], "errors_from_the_lines_bend_and_any_leak_alone": {"permittivity": 0.2, "inverse_capacitance_m2_per_F": 0.2}, "static_permittivity": 10.4, "inverse_interface_capacitance_m2_per_F": -0.1, "added_oxide_thickness_A": 0.0, "notes_on_the_results": {"warnings": ["The gate stack's results may be inaccurate because the permittivity varies by 1.6% near the middle of the film. Use a thicker film of one material."]}}, "with_frozen_ions": {"method": "r²SCAN+rVV10, on 5×5 k-points with 0.15 eV of Gaussian smearing. A charged sheet over the film draws in 3×10¹² holes per cm², and the values come from a straight line through the potential's change in the film. The ions are frozen. Electrons were tried first, with frozen ions, and gave no value.", "program": "Our DFT code (PAW, 500 eV)", "known_error": "The permittivity was 5% too high on average, against 36 measured crystals. This inverse capacitance wasn't compared with measurements. A k-mesh twice as fine moved it by up to 0.3 m²/F on ten electrodes. VASP repeated it within 0.5 on five of the six stacks that had a value in both codes.", "errors_from_the_lines_bend_and_any_leak_alone": {"permittivity": 0.01, "inverse_capacitance_m2_per_F": 0.1}, "electronic_permittivity": 3.87, "inverse_interface_capacitance_m2_per_F": 0.9, "added_oxide_thickness_A": 0.3}, "bulk_crystal": {"method": "The dielectric response of the film's bulk crystal in r²SCAN+rVV10, along the film's normal, at 0 K and in a fixed cell", "program": "our DFT code", "known_error": "Against measurements, the electronic value was 5% too high on average (41 crystals). The static one was a median of 5% off (43), but up to 60% too high where a mode is soft, and over three times too high in rutile.", "pressure_at_this_lattice_GPa": -1.0, "static_permittivity": 10.5, "electronic_permittivity": 3.87}, "structure": {"about": "As relaxed above. The first 77 atoms are the film's.", "cell_in_the_plane_A": [[5.885, 0.0], [0.0, 5.885]], "symbols": "O Ga O Zn O O Ga Ga O O Zn O O Ga Ga O O Zn O O Ga Ga O O Zn O O Ga Ga O O Zn O O Ga Ga O O Zn O O Ga Ga O O Zn O O Ga Ga O O Zn O O Ga Ga O O Zn O O Ga Ga O O Zn O O Ga Ga O O Zn O Ga O Mo N Mo Mo N Mo Mo N Mo Mo N Mo Mo N Mo Mo N Mo Mo N Mo Mo N Mo Mo N Mo Mo N Mo Mo N Mo Mo N Mo", "positions_A": "4.25 0.34 41.51; 2.89 1.30 41.06; 1.51 2.37 41.14; 5.33 0.01 40.03; 2.92 4.17 39.18; 3.01 1.54 39.12; 1.42 2.94 39.33; 4.30 2.95 38.87; 5.79 1.63 38.98; 5.81 4.27 39.09; 2.95 5.76 38.05; 4.57 2.95 37.00; 1.33 2.94 37.17; 0.05 4.40 37.01; 0.04 1.46 37.02; 1.35 5.87 36.93; 4.58 5.85 36.93; 2.89 2.93 35.97; 0.03 1.32 35.04; 0.03 4.54 35.02; 4.43 -0.02 34.95; 1.49 -0.01 34.93; 2.95 4.54 34.85; 2.96 1.32 34.85; 0.02 2.93 33.91; 1.63 -0.01 32.95; 4.30 -0.01 32.97; 2.96 1.46 32.87; 2.96 4.40 32.87; 4.30 2.93 32.78; 1.63 2.93 32.78; 0.02 -0.01 31.83; 2.96 4.26 30.89; 2.96 1.60 30.89; 1.49 2.93 30.80; 4.43 2.93 30.80; 0.02 1.60 30.70; 0.02 4.26 30.70; 2.96 -0.01 29.76; 4.57 2.93 28.82; 1.35 2.93 28.82; 0.02 4.40 28.72; 0.02 1.46 28.72; 1.35 -0.01 28.63; 4.57 -0.01 28.63; 2.96 2.93 27.69; 0.02 1.32 26.74; 0.02 4.54 26.74; 4.43 -0.01 26.65; 1.49 -0.01 26.65; 2.96 4.54 26.57; 2.96 1.32 26.56; 0.02 2.93 25.61; 1.63 -0.02 24.67; 4.29 -0.01 24.67; 2.96 1.47 24.58; 2.96 4.40 24.59; 4.30 2.93 24.49; 1.63 2.94 24.48; 0.02 5.82 23.55; 2.97 4.26 22.59; 2.97 1.62 22.60; 1.49 2.96 22.49; 4.44 2.94 22.50; 0.03 1.59 22.48; 5.89 4.24 22.39; 3.07 0.01 21.51; 4.57 2.86 20.46; 1.31 2.85 20.49; 5.82 4.37 20.33; 0.04 1.35 20.58; 1.41 5.79 20.41; 4.65 5.88 20.38; 2.96 2.92 19.28; 0.30 4.58 18.43; 2.20 5.30 18.71; 2.63 1.23 18.39; 4.53 5.85 6.33; 0.02 4.27 6.00; 4.43 2.83 6.35; 3.00 4.32 8.09; 4.44 5.80 8.36; 2.96 1.36 8.22; 4.45 2.85 10.36; 2.97 4.32 10.22; 4.45 5.79 10.51; 0.03 4.32 12.24; 4.45 2.84 12.51; 0.04 1.37 12.36; 4.44 5.79 14.50; 0.03 4.32 14.35; 4.49 2.81 14.66; 3.01 4.27 16.35; 4.44 5.81 16.61; 2.95 1.36 16.46; 1.59 2.91 6.33; 2.96 1.33 6.00; 1.49 5.78 6.35; 0.05 1.37 8.09; 1.50 2.85 8.36; 0.02 4.30 8.22; 1.51 5.78 10.37; 0.03 1.37 10.23; 1.50 2.85 10.52; 2.97 1.38 12.21; 1.51 5.78 12.52; 2.97 4.31 12.35; 1.51 2.84 14.44; 2.98 1.38 14.30; 1.50 5.78 14.68; 5.91 1.39 16.31; 1.48 2.85 16.53; 0.04 4.36 16.54"}, "run_times": ["structure search with the learned potential PET-MAD and D3 (113 atoms): 267 s on 16 vCPUs (Intel Xeon).", "r²SCAN+rVV10 relaxation of the stack in our DFT code (113 atoms): 557 s on 16 vCPUs (AMD EPYC).", "r²SCAN+rVV10 gating of the stack with frozen ions in our DFT code, 2 runs (113 atoms): 864 to 1,314 s each on 16 vCPUs (AMD EPYC, Intel Xeon).", "r²SCAN+rVV10 gating of the stack with relaxed ions in our DFT code (113 atoms): 1,775 s on 32 vCPUs (AMD EPYC).", "r²SCAN+rVV10 dielectric response of the bulk crystal in our DFT code (14 atoms): 44 s on 16 vCPUs (AMD EPYC)."]}